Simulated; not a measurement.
{"material": "I4₁/amd Mo₂N(101) on P4₂/mnm IrO₂(100)", "family": "joints between two conductors", "design": {"substrate": "IrO2", "film": "Mo2N", "fit": 1}, "method": "One abrupt interface between two stoichiometric slabs in vacuum, at 0 K, with the film strained to the substrate. Indices are on the axes of each space group's standard setting. Each crystal was relaxed beforehand in r²SCAN+rVV10 in VASP. The learned potential PET-MAD ranked its faces and endings, and with D3 chose the arrangement, and but for magnetic metals and some other magnets set the film's thinning and inner displacements and each slab's far face, which DFT holds as they are. r²SCAN+rVV10 in our DFT code (PAW, 480 eV, dipole correction) relaxed up to 6 Å on each side of the interface, and the same atoms of each slab alone, for up to three pairs of endings. The values are those of the pair with the highest work of separation less the cost of its two cuts, which is the potential's less what the bare slabs gain in DFT.", "check_against_measurements": {"summary": "The works were compared with published values for 30 pairs. The 6 pairs of solid elements, whose values rest on estimated surface energies, were 0.27 J/m² off (root mean square), but the 24 of a metal on a carbide, nitride or boride, mostly measured as liquid drops and then raised by 28% (the median by which the solid metals' calculated surface energies exceed their liquids' measured surface tensions), were 1.3 J/m² too high on average, and their differences hardly beat predicting none (1.15 against 1.26 J/m²). The work functions of 41 faces, nearly all of elements, were 0.31 eV off, and 0.11 eV too low on average. Works between other compounds, and the distance, are unchecked. About a fifth of the library was added after this comparison: most of its magnets, ordered alloys and semimetals, every crystal of over 24 atoms, and those with Pr, Nd or a noble gas.", "properties": {"work of separation": {"bar": "missed, with an error in a change of 1.18 J/m², against a bar of 0.45 and 1.44 for predicting no change", "least_change_taken_as_resolved": "1.45 J/m²"}, "contact potential": {"bar": "missed, with an error in a change of 0.41 eV, against a bar of 0.30 and 0.82 for predicting no change", "least_change_taken_as_resolved": "0.45 eV"}}}, "warnings": ["Nothing tests how far the two crystals would react in time, or whether this interface could be grown. Other faces, endings or oxygen contents can give very different values."], "substrate": {"formula": "IrO2", "space_group": "P4_2/mnm", "lattice_lengths_A": [4.47, 4.47, 3.159], "face": "(100)", "cells_in_the_ending": 1, "outer_planes_before_relaxing": "O, Ir at 0.9 Å, O at 1.7 Å, O at 2.2 Å", "on_the_relaxed_bare_face": "each element's outermost atom lies at a depth of 0.0 Å for O and 0.9 Å for Ir", "bare_work_function_eV": 6.19}, "film": {"formula": "Mo2N", "space_group": "I4_1/amd", "lattice_lengths_A": [4.255, 4.255, 7.913], "face": "(101)", "cells_in_the_ending": 1, "outer_planes_before_relaxing": "Mo, Mo at 0.8 Å, MoN at 1.8 Å, MoN at 2.8 Å", "on_the_relaxed_bare_face": "each element's outermost atom lies at a depth of 0.0 Å for Mo and 1.2 Å for N", "note": "The lattice lengths are the unstrained crystal's, and the bare levels the strained film's.", "bare_work_function_eV": 3.59}, "fit": "3 cells of Mo₂N(101) on 4 of IrO₂(100), with [1-3-1] along [01-2], in 56.5 Å² and 144 atoms; the film is strained by −0.5% and −1.0% in the plane and +1.3% along its normal", "values": {"work_of_separation_J_per_m2": 5.51, "shortest_distance_across_A": 2.02, "contact_potential_eV": -2.59}, "standard_errors": {}, "definitions": {"work_of_separation_J_per_m2": "The energy to part the interface into two relaxed slabs, with the film still strained.", "shortest_distance_across_A": "The shortest distance between an atom of the substrate and one of the film.", "contact_potential_eV": "The film's work function less the substrate's, on the bare faces that join."}, "search": ["the learned potential PET-MAD, with D3's dispersion, relaxed 48 placings of 3 pairs of endings, and has a work of separation of 5.49 J/m² for this one", "IrO₂ ends, before relaxing and in one cell of its face, in O, Ir at 0.9 Å, O at 1.7 Å, O at 2.2 Å", "Mo₂N ends, before relaxing and in one cell of its face, in Mo, Mo at 0.8 Å, MoN at 1.8 Å, MoN at 2.8 Å"], "other_endings": ["in the same DFT with Mo₂N ending in MoN, Mo at 1.0 Å, Mo at 1.8 Å, MoN at 2.8 Å, which ranks 1.21 J/m² behind: contact potential −2.24 eV and work of separation 4.03 J/m², with a bare work function of 3.95 eV for Mo₂N and Mo–O nearest across (its joined cell's furthest atom, of O, moved 0.70 Å)"], "bonding": "shortest distance across 2.02 Å (Mo–O, the film's atom first); contacts within 1.17 times their covalent radii and 0.7 Å of both atoms' shortest: Mo–O 19.5 per nm² at 2.02–2.27 Å, Mo–Ir 14.2 per nm² at 2.47–2.70 Å", "structure": {"cell_A": [[6.318, 4.47, 0.0], [-6.318, 4.47, 0.0], [0.0, 0.0, 43.2]], "symbols": "O Ir O O Ir O O Ir O O Ir O O Ir O O Ir O O Ir O O Ir O O Ir O O Ir O O Ir O O Ir O O Ir O O Ir O O Ir O O Ir O O Ir O O Ir O O Ir O O Ir O O Ir O O Ir O O Ir O O Ir O Mo N N Mo Mo Mo Mo N N Mo Mo Mo Mo N N Mo Mo Mo Mo N N Mo Mo Mo Mo N N Mo Mo Mo Mo N N Mo Mo Mo Mo N N Mo Mo Mo Mo N N Mo Mo Mo Mo N N Mo Mo Mo Mo N N Mo Mo Mo Mo N N Mo Mo Mo Mo N N Mo Mo Mo", "substrate_atoms": 72, "positions_from_the_learned_potential_A": [[-3.16, 6.13, 7.61], [-1.58, 6.67, 8.61], [3.16, 3.12, 9.46], [-1.58, 5.36, 10.01], [-3.16, 4.48, 10.86], [4.74, 3.61, 11.73], [-3.16, 5.85, 12.25], [-1.58, 6.71, 13.11], [3.16, 3.09, 13.97], [-1.58, 5.32, 14.49], [-3.16, 4.46, 15.35], [4.74, 3.56, 16.17], [-3.16, 5.81, 16.77], [-1.59, 6.72, 17.6], [3.17, 3.18, 18.41], [-1.66, 5.59, 19.31], [-3.22, 4.47, 19.95], [4.72, 3.59, 20.8], [-0.0, 1.66, 7.61], [1.58, 2.2, 8.61], [-0.0, 3.12, 9.46], [-4.74, 5.36, 10.01], [0.0, 0.01, 10.86], [1.58, 3.61, 11.73], [-0.0, 1.38, 12.25], [1.58, 2.24, 13.11], [-0.0, 3.09, 13.97], [-4.74, 5.32, 14.49], [0.0, 8.93, 15.36], [1.58, 3.59, 16.2], [0.0, 1.34, 16.79], [1.59, 2.25, 17.6], [0.01, 3.18, 18.41], [-4.75, 5.35, 19.06], [-6.26, 4.46, 19.91], [1.59, 3.74, 20.86], [-0.0, 6.13, 7.61], [1.58, 6.67, 8.61], [-0.0, 7.59, 9.46], [1.58, 5.36, 10.01], [0.0, 4.48, 10.86], [-4.74, 3.61, 11.73], [-0.0, 5.85, 12.25], [1.58, 6.71, 13.11], [-0.0, 7.56, 13.97], [1.58, 5.32, 14.49], [0.0, 4.46, 15.35], [-4.74, 3.56, 16.17], [-0.01, 5.78, 16.79], [1.57, 6.72, 17.59], [-0.03, 7.56, 18.39], [1.58, 5.55, 19.24], [-0.03, 4.57, 19.94], [1.58, 7.8, 20.67], [3.16, 6.13, 7.61], [-1.58, 2.2, 8.61], [-3.16, 3.12, 9.46], [4.74, 5.36, 10.01], [3.16, 4.48, 10.86], [-1.58, 3.61, 11.73], [3.16, 5.85, 12.25], [-1.58, 2.24, 13.11], [-3.16, 3.09, 13.97], [4.74, 5.32, 14.49], [3.16, 4.46, 15.36], [-1.58, 3.57, 16.17], [3.17, 5.8, 16.79], [-1.57, 2.27, 17.61], [-3.15, 3.15, 18.39], [-1.49, 1.11, 19.29], [3.2, 4.58, 19.94], [-1.55, 3.58, 20.78], [1.57, 2.38, 35.36], [-2.64, 6.84, 35.59], [1.57, 4.22, 34.73], [3.68, 4.14, 34.55], [-2.63, 5.93, 33.7], [1.57, 3.1, 32.83], [-4.74, 4.75, 31.93], [-2.64, 4.92, 31.76], [1.57, 2.14, 30.96], [-2.63, 6.78, 30.77], [1.58, 3.94, 29.89], [1.57, 1.18, 29.04], [3.68, 2.81, 28.16], [1.58, 2.95, 27.96], [-4.74, 4.62, 27.16], [-2.63, 4.77, 26.97], [1.57, 1.94, 26.06], [3.75, 3.55, 25.32], [-2.64, 5.41, 24.33], [-4.74, 5.56, 24.1], [3.68, 2.74, 23.3], [1.57, 2.86, 22.89], [-4.72, 4.72, 22.19], [-2.42, 6.28, 21.43], [-0.54, 6.85, 35.36], [1.57, 6.84, 35.59], [5.78, 4.22, 34.73], [-4.75, 4.14, 34.55], [1.58, 5.93, 33.7], [-0.53, 7.57, 32.83], [-0.53, 4.75, 31.93], [1.57, 4.92, 31.76], [-0.53, 6.61, 30.96], [1.58, 6.78, 30.77], [-0.53, 8.41, 29.89], [-0.53, 5.65, 29.04], [1.58, 7.28, 28.16], [-0.53, 7.42, 27.96], [-0.53, 4.62, 27.16], [1.58, 4.77, 26.97], [-0.52, 6.49, 26.12], [-4.75, 3.77, 25.23], [1.57, 5.48, 24.3], [-0.51, 5.32, 24.35], [1.56, 7.26, 23.14], [-0.48, 7.22, 23.55], [-0.68, 4.61, 22.43], [1.6, 5.89, 21.47], [-2.64, 2.38, 35.36], [-0.54, 2.37, 35.59], [-2.64, 4.22, 34.73], [-0.53, 4.14, 34.55], [-0.53, 1.46, 33.7], [-2.64, 3.1, 32.83], [3.68, 4.75, 31.93], [-0.53, 0.45, 31.76], [-2.64, 2.14, 30.96], [-0.53, 2.31, 30.77], [-2.63, 3.94, 29.89], [3.68, 5.65, 29.04], [-0.53, 2.81, 28.16], [-2.63, 2.95, 27.96], [3.68, 4.62, 27.16], [5.79, 4.77, 26.97], [-2.65, 2.02, 26.12], [-0.59, 3.55, 25.32], [-0.52, 0.92, 24.34], [3.66, 5.33, 24.35], [-0.54, 2.73, 23.32], [-2.71, 2.77, 23.53], [3.81, 4.63, 22.43], [-0.77, 1.83, 21.46]], "relaxed_positions_A": [[-3.16, 6.13, 7.61], [-1.58, 6.67, 8.61], [3.16, 3.12, 9.46], [-1.58, 5.36, 10.01], [-3.16, 4.48, 10.86], [4.74, 3.61, 11.73], [-3.16, 5.85, 12.25], [-1.58, 6.71, 13.11], [3.16, 3.09, 13.97], [-1.58, 5.32, 14.49], [-3.16, 4.46, 15.34], [4.74, 3.56, 16.15], [-3.17, 5.8, 16.76], [-1.6, 6.72, 17.59], [3.15, 3.2, 18.36], [-1.7, 5.63, 19.32], [-3.22, 4.46, 19.92], [4.7, 3.55, 20.74], [-0.0, 1.66, 7.61], [1.58, 2.2, 8.61], [-0.0, 3.12, 9.46], [-4.74, 5.36, 10.01], [0.0, 0.01, 10.86], [1.58, 3.61, 11.73], [-0.0, 1.38, 12.25], [1.58, 2.24, 13.11], [0.0, 3.09, 13.97], [-4.74, 5.32, 14.49], [0.0, 8.93, 15.34], [1.58, 3.59, 16.19], [0.01, 1.33, 16.76], [1.58, 2.24, 17.58], [0.01, 3.2, 18.35], [-4.74, 5.34, 19.02], [-6.26, 4.46, 19.92], [1.58, 3.72, 20.84], [-0.0, 6.13, 7.61], [1.58, 6.67, 8.61], [-0.0, 7.59, 9.46], [1.58, 5.36, 10.01], [0.0, 4.48, 10.86], [-4.74, 3.61, 11.73], [-0.0, 5.85, 12.25], [1.58, 6.71, 13.11], [0.0, 7.56, 13.97], [1.58, 5.32, 14.49], [-0.0, 4.47, 15.35], [-4.74, 3.56, 16.14], [-0.01, 5.8, 16.79], [1.58, 6.73, 17.57], [-0.03, 7.63, 18.35], [1.58, 5.57, 19.23], [-0.03, 4.56, 19.89], [1.58, 7.79, 20.61], [3.16, 6.13, 7.61], [-1.58, 2.2, 8.61], [-3.16, 3.12, 9.46], [4.74, 5.36, 10.01], [3.16, 4.48, 10.86], [-1.58, 3.61, 11.73], [3.16, 5.85, 12.25], [-1.58, 2.24, 13.11], [-3.16, 3.09, 13.97], [4.74, 5.32, 14.49], [3.16, 4.47, 15.35], [-1.58, 3.56, 16.15], [3.17, 5.8, 16.79], [-1.56, 2.25, 17.59], [-3.13, 3.16, 18.35], [-1.46, 1.16, 19.32], [3.19, 4.56, 19.89], [-1.54, 3.55, 20.74], [1.57, 2.43, 35.3], [-2.64, 6.89, 35.52], [1.57, 4.27, 34.67], [3.68, 4.19, 34.48], [-2.63, 5.98, 33.63], [1.58, 3.15, 32.77], [-4.74, 4.8, 31.86], [-2.64, 4.97, 31.69], [1.58, 2.19, 30.89], [-2.63, 6.83, 30.7], [1.58, 3.99, 29.82], [1.58, 1.23, 28.97], [3.69, 2.86, 28.09], [1.58, 3.0, 27.9], [-4.74, 4.67, 27.1], [-2.63, 4.82, 26.91], [1.58, 1.99, 25.97], [3.74, 3.55, 25.26], [-2.63, 5.39, 24.23], [-4.74, 5.63, 24.0], [3.69, 2.77, 23.25], [1.58, 2.94, 22.83], [-4.74, 4.7, 22.13], [-2.39, 6.27, 21.39], [-0.53, 6.9, 35.3], [1.57, 6.89, 35.52], [5.79, 4.27, 34.67], [-4.74, 4.19, 34.48], [1.58, 5.98, 33.63], [-0.53, 7.62, 32.77], [-0.53, 4.8, 31.86], [1.58, 4.97, 31.69], [-0.53, 6.66, 30.89], [1.58, 6.83, 30.7], [-0.52, 8.46, 29.82], [-0.53, 5.7, 28.97], [1.58, 7.33, 28.09], [-0.52, 7.47, 27.9], [-0.52, 4.67, 27.1], [1.58, 4.82, 26.91], [-0.51, 6.53, 26.04], [-4.74, 3.81, 25.17], [1.58, 5.47, 24.25], [-0.5, 5.35, 24.27], [1.58, 7.29, 23.12], [-0.47, 7.27, 23.47], [-0.69, 4.66, 22.34], [1.58, 5.91, 21.37], [-2.64, 2.43, 35.3], [-0.53, 2.42, 35.52], [-2.64, 4.27, 34.67], [-0.53, 4.19, 34.48], [-0.52, 1.51, 33.63], [-2.64, 3.15, 32.77], [3.69, 4.8, 31.86], [-0.53, 0.5, 31.69], [-2.63, 2.19, 30.89], [-0.53, 2.36, 30.7], [-2.63, 3.99, 29.82], [3.68, 5.7, 28.97], [-0.53, 2.86, 28.09], [-2.63, 3.0, 27.9], [3.69, 4.67, 27.1], [5.79, 4.82, 26.91], [-2.65, 2.06, 26.04], [-0.58, 3.56, 25.25], [-0.53, 0.92, 24.23], [3.66, 5.35, 24.27], [-0.54, 2.77, 23.24], [-2.69, 2.8, 23.47], [3.84, 4.66, 22.35], [-0.78, 1.8, 21.39]], "largest_force_eV_per_A": 0.058}, "run_times": ["structure search with the learned potential PET-MAD and D3 (144 atoms): 368 s on 16 vCPUs (AMD EPYC).", "r²SCAN+rVV10 relaxation of a slab in our DFT code, 5 runs (72 to 144 atoms): 54 to 557 s each on 16 vCPUs (AMD EPYC, Intel Xeon).", "r²SCAN+rVV10 single point of a slab in our DFT code, 2 runs (144 atoms): 398 to 501 s each on 60 vCPUs (Intel Xeon).", "r²SCAN+rVV10 single point of a slab in our DFT code, 3 runs (72 atoms): 64 to 160 s each on 16 vCPUs (AMD EPYC)."]}